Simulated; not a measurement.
{"film": "amorphous Sn–Zn oxide (Sn:Zn = 1:1)", "defect": "one H in an oxygen vacancy", "series": "Single H atoms in oxygen vacancies in amorphous Sn–Zn oxide (Sn:Zn = 1:1), from site to site", "method": "Plane-wave PAW DFT in our DFT code, at the one k-point (¼, ¼, ¼) and at the film's own fixed lattice. r²SCAN found the structures, with the middle of a smooth cutoff at 330 eV in the searches and then at 540 eV. HSE06, DD-PBE0 and HISS are single points at those structures, at 510 eV. DD-PBE0 has 1/ε∞ = 0.263 of exact exchange, by the film's calculated ε∞, and HISS is a double range-separated hybrid. An even number of electrons was relaxed without spin, and then tested for a lower magnetic state in r²SCAN, but in the hybrids only at saddles with a narrow gap. \"HSE06, relaxed\" is no single point, but has each structure converged again in HSE06. At each charge DFT relaxed starting structures about the site, and for a full shell that stayed there a learned potential proposed more. The lowest form at the site was taken, which needn't be the lowest in the cell. Where hops were searched, it then settled, step by step, into any lower minimum that it reaches with its electrons kept, either over less than 0.2 eV or, if that minimum is no hop away, by a way no higher than its lowest hop. Values are for the settled form unless they say otherwise. Only forms with the H on metal were searched, and a hydroxyl beside trapped electrons may lie lower, as one did by 1.1 eV in r²SCAN in a cell of amorphous SnO₂. Further electrons count as the defect's if a metal within 4.2 Å of the H has a good share of them, so their trap may be a new bond beside it. Some starts at −1 moved metals, an O or the H by 1 to 3 Å to make room for one, and how fast such a form arises is unknown. The learned potential followed up only the first round of those starts, and only where that gave a new or lower form. A formation energy has the Fermi level at the conduction edge, counts O from ½O₂ and H from ½H₂ at rest, and has Kumagai and Oba's correction for a charge's images. A level (q/q′) is the Fermi level at which those charges tie. Levels are counted from the same method's conduction edge in the perfect cell, with its atoms at rest, so a negative one is in the gap and a positive one in the band. That edge is at Γ, from a 2×2×2 mesh. Electrons that spread over more than a quarter of the atoms are the band's, and give no value. Atoms' shares and charges, lengths and harmonic wavenumbers are r²SCAN's. A free energy adds the ideal gas and three modes for each atom that comes or goes, and no other change in the film's vibrations or edges. To see whether the glass itself had relaxed, each full shell's form was undone, with any missing O put back in the best of up to 25 holes. A form one hop away wasn't, and may include such a gain. It's the end of one of the lowest few hops, and others may end lower. A metal counts as bonded to O and to H within 2.6 and 2.35 Å for Sn and 2.5 and 2.25 Å for Zn. A bond to O is broken or made if it passes that by 0.15 Å on both sides. Coordinates are in Å from the O, the vacant site, the H or the middle of two H.", "film's_making": "The film is modelled by 6 cubic and periodic cells of 155 atoms, with no surface and no hydrogen of their own. They're fully oxidised (Sn at +4, Zn at +2), so no cation dopes them, and they have no carriers. A learned potential cooled each from a melt, at 30 K/ps from 1,900 to 700 K, at no pressure. Its cations began mixed at random, and cells so small can't show whether they would separate. r²SCAN relaxed the cells to zero pressure, though a cube keeps a shear stress, mostly of 1 to 2 GPa, and aged them: it put a vacancy (neutral, and +2) or a proton at each O, or a hydride beside each metal atom, relaxed, undid that and relaxed again, and kept forms that were over 0.04 eV lower with no O–O or metal–metal bond. A wider search can still find lower ones. A sputtered or ALD film isn't made so, and its structure may differ.", "known_errors": "A random sample of defects was repeated, across some tens of amorphous oxides of In or Sn with various other cations. At the same structures, 34 r²SCAN levels differed in VASP by 0.03 eV, and 70 formation energies by 0.05 (root mean squares; 2 and 4% of the gap). From each method's conduction edge, 136 levels lay on average 0.53 eV higher in r²SCAN than in the RPA with G₀W₀'s edge, and 0.38 higher in HSE06 (20 and 14% of G₀W₀'s gap). DD-PBE0's and HISS's differed from the RPA's by 2 and 4% of it (root mean squares), though their gaps are 19 and 23% wider. None of those was a one-electron level, or that of a hydroxyl's own search. The following tests are of the same methods in amorphous In–Ga–Zn oxides, and not in this film. At 34 sites r²SCAN's search was repeated with twice the effort and another seed. Of their 60 forms, 49 kept their energy within 0.05 eV. Seven came out lower, by up to 0.4 eV (about 30% of r²SCAN's gap), and four higher, by up to 0.75. Forms in five compositions were relaxed again in cells eight times as large, in r²SCAN at the lower cutoff and with no new search. Some bare vacancies then gave their electrons to the band, and fell by 0.4 to 1.5 eV (30% of r²SCAN's gap or more), so the small cell can hold forms that a film wouldn't. They were all three neutral ones whose filled level lay within 0.3 eV of the conduction edge, three of 13 from there to 0.7, and seven of nine at +1 within 0.6, but none of 13 deeper forms. With electrons kept at the defect, 39 levels moved by 0.05 eV (root mean square; 4% of that gap), and 81 formation energies by 0.06, but 20 others, in which more than five atoms move over 0.5 Å, by 0.18 (15%). Those tests were made before starts that rearrange the film were added at −1. With about twice the starts, that form's energy then stayed within 0.05 eV at 11 of 16 sites, fell at two, by up to 0.7 eV (about half of r²SCAN's gap), and rose at three, by up to 0.5. In cells eight times as large, 20 forms with two electrons trapped beside one H were relaxed again too. Five of the nine whose filled level lay over r²SCAN's conduction edge or within 0.3 eV of it gave them to the band, but none of 11 deeper ones. With their electrons kept, their levels moved by 0.05 eV (root mean square; 3% of r²SCAN's gap).", "lab_check": "Nothing that this method gives for defects in this film has been checked against measurements. Against six measured amorphous oxides with Sn or Mg, HSE06's gaps were on average 31% too narrow, and HISS's and DD-PBE0's 12 and 15% off (root mean squares). What follows is of the same method in oxides of In, Ga and Zn alone. We found no measured thermodynamic level or formation energy of this defect in an amorphous film, so those and their trends with composition are unchecked. In crystalline ZnO, r²SCAN makes H on an O site a shallow donor, as is observed. Five of hydrogen's harmonic wavenumbers in crystalline ZnO and In₂O₃ were 5.3% from measured ones in r²SCAN (root mean square, with the stretches' anharmonicity taken out), which just misses our bar of 5%. This defect's two were 8% low and 5% high. HSE06's gap of amorphous InGaZnO₄ is 21% under measured ones, and DD-PBE0's and HISS's are 8 to 9% over.", "cell": {"atoms": "Sn31 Zn31 O93", "side_Å": 12.52, "film's_density_g/cm³": 6.2}, "site": "cell 5, site 96 (Sn2Zn), an O that was chosen at random, apart from its cell's others", "that_O_in_the_perfect_film": {"its_metals_(and_how_many_O_each_has)": "Sn at 1.97 Å (5 O), Zn at 2.02 Å (4 O), Sn at 2.09 Å (6 O)", "Bader_charge_e": -1.26, "electron's_potential_energy_over_the_mean_at_O_eV": -0.49, "atoms_within_3.5_Å_xyz": "O 0.00 0.00 0.00; Sn 0.49 -1.81 0.62; Zn 0.82 1.77 0.50; Sn -1.94 -0.34 -0.72; O -1.44 1.25 -1.94; O -1.45 -2.32 -0.04; O -1.13 0.20 2.68; O 1.81 -1.43 2.07; O -0.76 3.00 0.70; O 3.10 -0.55 -0.50; O 1.12 2.71 -1.27; O -3.09 0.52 0.71; Zn -1.86 1.86 1.96; O -1.63 -1.38 -2.51; O 1.53 -3.03 -0.59; Zn -0.65 0.18 -3.41"}, "cell's_gap_eV": {"r²SCAN": 1.27, "HSE06": 2.38, "DD-PBE0": 3.2, "HISS": 3.33, "HSE06, relaxed": 2.44}, "calculated_static_permittivity_in_the_correction": 13.5, "charges": [{"charge": "+1", "starting_structures": "25, of which 1 went to another place or bonding", "hydrogen_is": "H on metal", "hydrogen": [{"nearest_O_Å": 2.455, "its_metals": "Sn at 1.72 Å (4 O)", "Bader_charge_e": -0.32}], "from_the_chosen_site_Å": 0.45, "film's_change": {"furthest_move": "Zn by 0.80 Å", "move_over_0.5_Å": "1 Zn", "bonds_made": "1 Zn–O"}, "atoms_within_3.5_Å_xyz": "H 0.00 0.00 0.00; Sn 0.20 -1.47 0.86; O -1.52 1.26 -1.46; Sn -2.49 -0.26 -0.52; O -1.79 -2.05 0.20; O 2.79 -0.33 -0.22; O -1.18 0.39 2.59; Zn 0.65 2.51 1.34; O 1.52 -1.20 2.35; O 1.21 -2.80 -0.30; O 0.84 2.88 -0.75; Zn -0.95 0.28 -3.11; O -2.04 -1.25 -2.30", "H's_wavenumbers_cm⁻¹": [1833, 681, 562], "formation_energy_eV": {"r²SCAN": 3.11, "HSE06": 3.13, "DD-PBE0": 3.51, "HISS": 3.77, "HSE06, relaxed": 3.18}, "of_which_the_images'_correction_in_r²SCAN_eV": 0.09, "a_lower_form_one_hop_away": {"hop": "from H on metal to a hydroxyl", "barrier_in_r²SCAN_eV": 0.54, "formation_energy_eV": {"r²SCAN": 1.98, "HSE06": 2.01, "DD-PBE0": 2.39, "HISS": 2.79, "HSE06, relaxed": 2.06}}, "to_add_for_a_free_energy_eV": {"for its O, against 0.2 bar of O₂": {"100 °C": -0.39}, "for its H, against 0.05 bar of H₂": {"100 °C": 0.3, "250 °C": 0.42}, "note": "Those two gases can't be in equilibrium together. In H₂, water sets a far lower potential for O, which wasn't calculated."}}, {"charge": "0", "starting_structures": "10, of which 2 gave electrons to the conduction band and 1 trapped their charge elsewhere in the film", "hydrogen_is": "H on metal", "hydrogen": [{"nearest_O_Å": 2.605, "its_metals": "Zn at 1.71 Å (4 O), Sn at 1.90 Å (3 O)", "Bader_charge_e": -0.32}], "trapped_electrons": {"of_the_highest_filled_level": "Sn with 3 O has 18% (and gains 0.65 e), Sn with 5 O has 8% (and gains 0.23 e), Zn with 4 O has 6% (and gains 0.11 e)", "closest_of_those_metals": "Sn–Sn at 3.11 Å, against 3.13 in the perfect film"}, "from_the_chosen_site_Å": 1.08, "film's_change": {"furthest_move": "Zn by 0.54 Å", "move_over_0.5_Å": "1 Zn", "bonds_broken": "1 Sn–O", "bonds_made": "1 Sn–O and 1 Zn–O"}, "trapped_electrons'_Kohn–Sham_level_eV": {"r²SCAN": -0.62, "HSE06": -1.28, "DD-PBE0": -2.05, "HISS": -1.93, "HSE06, relaxed": -1.05}, "formation_energy_eV": {"r²SCAN": 3.85, "HSE06": 3.9, "DD-PBE0": 3.94, "HISS": 4.33, "HSE06, relaxed": 3.89}}, {"charge": "−1", "starting_structures": "71, of which 26 gave electrons to the conduction band, 6 trapped their charge elsewhere in the film and 4 went to another place or bonding", "hydrogen_is": "H on metal", "hydrogen": [{"nearest_O_Å": 2.555, "its_metals": "Zn at 1.62 Å (4 O), Sn at 1.85 Å (3 O)", "Bader_charge_e": -0.41}], "trapped_electrons": {"of_the_highest_filled_level": "Sn with 3 O has 14% (and gains 0.89 e), Sn with 5 O has 7% (and gains 0.39 e)", "closest_of_those_metals": "Sn–Sn at 2.83 Å, against 3.13 in the perfect film"}, "from_the_chosen_site_Å": 1.66, "film's_change": {"furthest_move": "Sn by 1.06 Å", "move_over_0.5_Å": "1 Sn, 2 O and 1 Zn", "bonds_broken": "4 Sn–O", "bonds_made": "3 Sn–O and 3 Zn–O"}, "atoms_within_3.5_Å_xyz": "H 0.00 0.00 0.00; Zn -0.37 1.55 0.29; Sn -1.00 -1.51 0.38; O 1.80 -1.33 -1.23; O 0.56 -2.02 1.50; O -0.22 2.10 -1.78; Zn 2.27 -1.57 0.73; O 1.44 2.39 0.59; O 0.04 1.35 2.54; O -2.19 -0.57 1.88; O -2.11 2.40 0.12; O 2.87 -0.01 1.78", "H's_wavenumbers_cm⁻¹": [1790, 1009, 559], "trapped_electrons'_Kohn–Sham_level_eV": {"r²SCAN": -0.85, "HSE06": -1.64, "DD-PBE0": -2.42, "HISS": -2.34, "HSE06, relaxed": -1.7}, "formation_energy_eV": {"r²SCAN": 3.39, "HSE06": 3.11, "DD-PBE0": 2.77, "HISS": 3.1, "HSE06, relaxed": 3.06}, "of_which_the_images'_correction_in_r²SCAN_eV": 0.06, "to_add_for_a_free_energy_eV": {"for its O, against 0.2 bar of O₂": {"100 °C": -0.39}, "for its H, against 0.05 bar of H₂": {"100 °C": 0.32}, "note": "Those two gases can't be in equilibrium together. In H₂, water sets a far lower potential for O, which wasn't calculated."}}], "level_(+1/−1)_from_the_conduction_edge_eV": {"r²SCAN": 0.14, "HSE06": -0.01, "DD-PBE0": -0.37, "HISS": -0.34, "HSE06, relaxed": -0.06}, "that_level_with_the_lower_forms_one_hop_away_eV": {"r²SCAN": 0.71, "HSE06": 0.55, "DD-PBE0": 0.19, "HISS": 0.16, "HSE06, relaxed": 0.5}, "stable_charge_at_the_conduction_edge,_before_any_hop": {"r²SCAN": "+1", "HSE06": "−1", "DD-PBE0": "−1", "HISS": "−1", "HSE06, relaxed": "−1"}, "those_methods_agree_on_it": false, "formation_energy_of_this_site's_vacancy_with_no_H,_before_any_settling_elsewhere,_by_charge_eV": {"+2": {"r²SCAN": 3.73, "HSE06": 4.02, "DD-PBE0": 4.77, "HISS": 5.19, "HSE06, relaxed": 4.11}, "0": {"r²SCAN": 2.6, "HSE06": 2.47, "DD-PBE0": 2.5, "HISS": 2.86, "HSE06, relaxed": 2.47}}, "energy_of_filling_it_from_H₂,_for_each_H,_with_electrons_at_the_conduction_edge_eV": {"from charge 0 to +1": {"r²SCAN": 0.5, "HSE06": 0.66, "DD-PBE0": 1.01, "HISS": 0.91, "HSE06, relaxed": 0.71}, "from charge +2 to +1": {"r²SCAN": -0.62, "HSE06": -0.89, "DD-PBE0": -1.27, "HISS": -1.42, "HSE06, relaxed": -0.93}}, "notes": ["In HSE06, DD-PBE0, HISS and relaxed HSE06, the other charge is the stable one after that hop."], "note_on_the_runs": "A run of rough relaxations has up to four, with the time of all and the steps of the longest.", "run_times": ["rough r²SCAN relaxations of a search, in our DFT code, 45 runs (155 atoms): 78 to 2,014 s each on 4 vCPUs (AMD EPYC, Intel Xeon).", "relaxations with a learned potential, and not DFT, 2 runs (155 atoms): 7 s each on one shared H100.", "r²SCAN relaxation and single point, in our DFT code, 4 runs (155 atoms): 163 to 323 s each on 8 vCPUs (AMD EPYC, Intel Xeon).", "single points in HSE06, DD-PBE0, HISS, with the search for lower states, in our DFT code, 4 runs (155 atoms): 40 to 133 s each on one H100.", "HSE06 relaxation and single point, in our DFT code, 4 runs (155 atoms): 21 to 58 s each on one H100.", "r²SCAN force constants by finite differences, in our DFT code, 3 runs (155 atoms): 195 to 273 s each on 8 vCPUs (AMD EPYC, Intel Xeon).", "the molecule O₂ in each method, in our DFT code (2 atoms): 215 s on 8 vCPUs (AMD EPYC).", "the molecule H₂ in each method, in our DFT code (2 atoms): 148 s on 8 vCPUs (AMD EPYC).", "single points in r²SCAN, HSE06, DD-PBE0, HISS, with the search for lower states, in our DFT code (155 atoms): 114 s on one H100.", "single points in HSE06, with the search for lower states, in our DFT code (155 atoms): 35 s on one H100."]}